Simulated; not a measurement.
{"material": "amorphous Al₀.₆Zr₀.₄O₁.₄₆N₀.₁₆ on InAs", "family": "amorphous insulators on silicon, germanium and other cubic channels", "design": {"channel": "InAs", "host": "Al", "guest": "Zr", "share": 0.4, "nitrogen": 0.1}, "what": "one periodic stack of amorphous Al₀.₆Zr₀.₄O₁.₄₆N₀.₁₆ and InAs(001), with two interfaces", "formula": "Al39In48Zr26As40N11O106", "method": "A stack is periodic, with two abrupt interfaces on InAs(001), and has no native oxide, interlayer, hydrogen or fixed charge. Both of the channel's faces end in In. The insulator has just enough extra anions to take the electrons of the faces' cut bonds. The insulator was melted and quenched between the faces by the learned potential PET-MAD, with every mass set to 25 u, under restraints that keep the channel whole, its back bonds free of anions, the anions apart and the film unpolarised. Then r²SCAN relaxed it for up to about eight steps at one k-point, with the channel's inner planes held, and lined up the two sides by the potentials at their atoms. The insulator's edges are medians over 6 cells of the glass alone, which PET-MAD quenched and r²SCAN relaxed. They are from PBE0 with 1/ε∞ of exact exchange, in one snapshot of PET-MAD's zero-point and 300 K vibrations. The channel's edges are HSE06's at r²SCAN's lattice, with the valence edge raised as spin–orbit coupling raises r²SCAN's. The code is our DFT code, but for the channel's lattice and spin–orbit shift and the glass's ε∞, which are VASP's.", "check_against_measurements": {"summary": "This method failed its check, against internal photoemission from one group on 12 channels and photoemission from seven groups on silicon. Between channels, a change in the insulator's conduction edge over the channel's valence edge was 0.68 eV off (root mean square), where 0.5 was allowed and predicting no change gives 0.70. A change of insulator was 0.69 eV off for electrons, against 0.64, and 0.87 for holes, against 0.92. Without silica, both were about twice as far off as predicting no change. Against internal photoemission, the conduction edges of insulators other than silica lay 0.5 eV too low on silicon, on average, and 0.5 eV too high on germanium. Barriers for holes were 0.7 eV too high on average, and Al₂O₃'s and HfO₂'s on silicon 0.9 to 2.3 eV too high. Nine of the alloy channels weren't compared, SiGe among them. The channel's gap, which the barrier for electrons subtracts, is unchecked, as are the density, the permittivity and the bonds.", "properties": {}}, "caveats": ["The potential feels no long-range field, and it sets where the ions near the interface end up, and so the interface's dipole. Melting eight pairs again in r²SCAN moved their mean barriers by up to 0.7 eV, and the standard errors leave that out.", "A stack has a gap if r²SCAN gives it over 0.3 eV at its one k-point. The others are averaged in, and the mean is unsound if they are the majority.", "By our own rule, a cell is partly crystallised if its cations' strongest Bragg peak is over half a perfect crystal's. Glassy ones have 0.15 to 0.4 of it, and some lie between.", "The hybrid's gaps of these glasses can miss those of real films by about 2 eV either way. Silica's is 9.9 eV against a measured 8.9 (Afanas'ev and Stesmans, 2000)."], "against_photoemission": "This very pair wasn't compared. In the check's Al₂O₃ on InAs, the insulator's conduction edge over the channel's valence edge is 0.26 eV above one group's measured value, and the barrier for holes is 0.80 eV above what follows from that group's gap of the insulator. Nitrogen moves the valence edge, and this design may miss by another amount.", "this_stack": {"electron_barrier_ev": 3.13, "hole_barrier_ev": 2.393, "r2scan_gap_at_one_k_point_ev": 1.318}, "mean_of_all_stacks": {"electron_barrier_ev": 3.157, "hole_barrier_ev": 2.363, "percent_with_a_gap": 100.0}, "partly_crystallised": false, "strongest_bragg_peak_of_the_cations": 0.127, "mean_atom_of_the_channel_faces": {"bonds_to_insulator_anions": 2.375, "bonds_to_insulator_cations": 0.625, "bonds_along_the_face": 0.0, "share_with_under_four_bonds": 0.0}, "largest_force_left_ev_angstrom": 0.049, "quench_ps": 13.8, "structure_from_learned_potential": {"lattice_angstrom": [[12.219, 0.0, 0.0], [0.0, 12.219, 0.0], [0.0, 0.0, 32.607]], "sites_fractional": [["In", 0.9925, 0.0521, 0.4766], ["In", 0.2977, 0.1812, 0.4922], ["In", 0.0614, 0.4848, 0.4681], ["In", 0.267, 0.7965, 0.4595], ["In", 0.5289, 0.9787, 0.4601], ["In", 0.7072, 0.2362, 0.4599], ["In", 0.4993, 0.5192, 0.4629], ["In", 0.7824, 0.6426, 0.4886], ["As", 0.1679, 0.3503, 0.4231], ["As", 0.387, 0.1138, 0.4235], ["As", 0.1094, 0.9028, 0.4256], ["As", 0.3678, 0.6375, 0.4195], ["As", 0.6137, 0.3862, 0.4163], ["As", 0.8652, 0.1356, 0.4193], ["As", 0.6597, 0.847, 0.4228], ["As", 0.9051, 0.6029, 0.4266], ["In", 0.0077, 0.2599, 0.3764], ["In", 0.2489, 0.0037, 0.3754], ["In", 0.0047, 0.7575, 0.3772], ["In", 0.248, 0.4992, 0.3739], ["In", 0.4953, 0.2482, 0.3738], ["In", 0.7479, 0.9953, 0.3747], ["In", 0.51, 0.759, 0.3748], ["In", 0.757, 0.5032, 0.3745], ["As", 0.125, 0.125, 0.3279], ["As", 0.375, 0.375, 0.3279], ["As", 0.125, 0.625, 0.3279], ["As", 0.375, 0.875, 0.3279], ["As", 0.625, 0.125, 0.3279], ["As", 0.875, 0.375, 0.3279], ["As", 0.625, 0.625, 0.3279], ["As", 0.875, 0.875, 0.3279], ["In", 0.0, 0.0, 0.281], ["In", 0.25, 0.25, 0.281], ["In", 0.0, 0.5, 0.281], ["In", 0.25, 0.75, 0.281], ["In", 0.5, 0.0, 0.281], ["In", 0.75, 0.25, 0.281], ["In", 0.5, 0.5, 0.281], ["In", 0.75, 0.75, 0.281], ["As", 0.125, 0.375, 0.2342], ["As", 0.375, 0.125, 0.2342], ["As", 0.125, 0.875, 0.2342], ["As", 0.375, 0.625, 0.2342], ["As", 0.625, 0.375, 0.2342], ["As", 0.875, 0.125, 0.2342], ["As", 0.625, 0.875, 0.2342], ["As", 0.875, 0.625, 0.2342], ["In", 0.0, 0.25, 0.1874], ["In", 0.25, 0.0, 0.1874], ["In", 0.0, 0.75, 0.1874], ["In", 0.25, 0.5, 0.1874], ["In", 0.5, 0.25, 0.1874], ["In", 0.75, 0.0, 0.1874], ["In", 0.5, 0.75, 0.1874], ["In", 0.75, 0.5, 0.1874], ["As", 0.125, 0.125, 0.1405], ["As", 0.375, 0.375, 0.1405], ["As", 0.125, 0.625, 0.1405], ["As", 0.375, 0.875, 0.1405], ["As", 0.625, 0.125, 0.1405], ["As", 0.875, 0.375, 0.1405], ["As", 0.625, 0.625, 0.1405], ["As", 0.875, 0.875, 0.1405], ["In", 0.9966, 0.9998, 0.0963], ["In", 0.2417, 0.2644, 0.0938], ["In", 0.001, 0.5009, 0.0895], ["In", 0.2525, 0.7485, 0.0936], ["In", 0.4938, 0.006, 0.0953], ["In", 0.7407, 0.2606, 0.0966], ["In", 0.4961, 0.5041, 0.0908], ["In", 0.7547, 0.7453, 0.0933], ["As", 0.1402, 0.3922, 0.0382], ["As", 0.3731, 0.1402, 0.0506], ["As", 0.1205, 0.8751, 0.0518], ["As", 0.3788, 0.6396, 0.0418], ["As", 0.6321, 0.381, 0.0434], ["As", 0.8797, 0.1417, 0.055], ["As", 0.6324, 0.8857, 0.052], ["As", 0.8778, 0.6337, 0.0394], ["In", 0.0291, 0.2287, 0.0074], ["In", 0.2342, 0.0204, 0.0094], ["In", 0.0283, 0.7552, 0.9954], ["In", 0.2454, 0.5664, 0.9822], ["In", 0.5098, 0.2434, 0.0011], ["In", 0.7402, 0.0357, 0.012], ["In", 0.4931, 0.8, 0.0018], ["In", 0.7789, 0.483, 0.9929], ["O", 0.6989, 0.3269, 0.7219], ["O", 0.3887, 0.512, 0.9485], ["Zr", 0.134, 0.7683, 0.7957], ["O", 0.3949, 0.891, 0.4863], ["O", 0.563, 0.4999, 0.6753], ["O", 0.618, 0.5637, 0.5796], ["Al", 0.5547, 0.1879, 0.8455], ["O", 0.1999, 0.6136, 0.7842], ["O", 0.8451, 0.5501, 0.5421], ["O", 0.8997, 0.9336, 0.5069], ["Zr", 0.2162, 0.5318, 0.7242], ["Al", 0.8181, 0.5353, 0.5977], ["Al", 0.8271, 0.2009, 0.5476], ["O", 0.6847, 0.2017, 0.886], ["Zr", 0.39, 0.3993, 0.8953], ["O", 0.9408, 0.1826, 0.5178], ["O", 0.5243, 0.504, 0.8902], ["Zr", 0.3725, 0.4221, 0.5632], ["O", 0.4645, 0.7687, 0.8742], ["Al", 0.6707, 0.0754, 0.7787], ["Zr", 0.7425, 0.7612, 0.6409], ["Al", 0.3852, 0.8351, 0.5353], ["Zr", 0.6394, 0.4267, 0.5413], ["N", 0.4834, 0.3407, 0.7468], ["Al", 0.3424, 0.8538, 0.8611], ["Al", 0.3041, 0.6506, 0.6314], ["Zr", 0.4088, 0.0163, 0.8022], ["Al", 0.7969, 0.3069, 0.6246], ["Al", 0.9935, 0.5594, 0.9292], ["Al", 0.4834, 0.8205, 0.611], ["Zr", 0.5623, 0.9574, 0.6991], ["O", 0.4381, 0.2816, 0.9448], ["Zr", 0.6645, 0.7556, 0.7457], ["O", 0.6194, 0.1252, 0.9777], ["N", 0.6884, 0.8249, 0.6895], ["O", 0.6676, 0.2036, 0.8083], ["O", 0.0871, 0.078, 0.9829], ["Zr", 0.4741, 0.5036, 0.7352], ["O", 0.0072, 0.1417, 0.8178], ["Zr", 0.892, 0.47, 0.8464], ["Al", 0.0412, 0.973, 0.6734], ["O", 0.79, 0.1242, 0.7481], ["O", 0.1841, 0.6614, 0.5991], ["O", 0.533, 0.3665, 0.5868], ["Al", 0.1778, 0.984, 0.7506], ["O", 0.318, 0.4445, 0.7711], ["O", 0.8297, 0.742, 0.7435], ["Al", 0.5686, 0.2512, 0.7164], ["Al", 0.545, 0.5729, 0.6277], ["Al", 0.9872, 0.5191, 0.5502], ["Zr", 0.1763, 0.1424, 0.8568], ["Zr", 0.9588, 0.9665, 0.8345], ["O", 0.5518, 0.9382, 0.6351], ["O", 0.4822, 0.4121, 0.5149], ["N", 0.2707, 0.4641, 0.8593], ["O", 0.6363, 0.5865, 0.7408], ["O", 0.6536, 0.474, 0.9476], ["O", 0.0904, 0.2683, 0.8853], ["O", 0.312, 0.0055, 0.8514], ["O", 0.8875, 0.0741, 0.8827], ["Al", 0.8053, 0.2657, 0.7517], ["O", 0.6883, 0.2185, 0.6302], ["Zr", 0.3434, 0.2671, 0.7664], ["O", 0.7569, 0.4075, 0.5907], ["Al", 0.1388, 0.3957, 0.8605], ["Zr", 0.6561, 0.3899, 0.8893], ["Al", 0.6025, 0.0921, 0.5362], ["O", 0.9215, 0.9397, 0.7087], ["O", 0.6571, 0.8945, 0.8864], ["Zr", 0.6359, 0.0388, 0.9236], ["O", 0.0657, 0.825, 0.6711], ["Zr", 0.8135, 0.1864, 0.845], ["Al", 0.4897, 0.7344, 0.8212], ["O", 0.2224, 0.6629, 0.6771], ["O", 0.1195, 0.3879, 0.7381], ["O", 0.6928, 0.9425, 0.7515], ["O", 0.3051, 0.1066, 0.6278], ["O", 0.8426, 0.3871, 0.6648], ["O", 0.0765, 0.6032, 0.5214], ["O", 0.9027, 0.6164, 0.8902], ["Al", 0.3719, 0.9352, 0.9478], ["Al", 0.2018, 0.6454, 0.5444], ["Zr", 0.7295, 0.4896, 0.6971], ["N", 0.1538, 0.0331, 0.7001], ["Zr", 0.3457, 0.7926, 0.7076], ["O", 0.3184, 0.1095, 0.5504], ["Al", 0.5586, 0.8091, 0.9119], ["N", 0.7441, 0.0816, 0.5569], ["Zr", 0.0384, 0.2841, 0.7832], ["O", 0.0384, 0.4567, 0.8948], ["Al", 0.9715, 0.33, 0.9179], ["O", 0.4059, 0.8503, 0.8094], ["Al", 0.0163, 0.181, 0.6181], ["Zr", 0.967, 0.0403, 0.9361], ["O", 0.3367, 0.88, 0.9957], ["O", 0.1119, 0.2045, 0.578], ["Zr", 0.9996, 0.3851, 0.6911], ["O", 0.0563, 0.2841, 0.6524], ["O", 0.2952, 0.5422, 0.538], ["O", 0.7616, 0.8942, 0.6015], ["O", 0.2828, 0.0734, 0.7693], ["O", 0.7257, 0.7491, 0.5371], ["O", 0.3696, 0.6356, 0.7271], ["Al", 0.2862, 0.0794, 0.6822], ["N", 0.0252, 0.7997, 0.8475], ["O", 0.0708, 0.537, 0.684], ["Al", 0.2562, 0.2103, 0.5851], ["O", 0.3192, 0.3196, 0.6155], ["O", 0.1947, 0.254, 0.8078], ["Al", 0.0658, 0.2501, 0.5284], ["O", 0.0769, 0.9404, 0.7876], ["O", 0.737, 0.2965, 0.5213], ["O", 0.8998, 0.614, 0.8114], ["O", 0.4363, 0.182, 0.81], ["O", 0.3021, 0.2306, 0.8848], ["O", 0.7513, 0.5829, 0.643], ["O", 0.5797, 0.0089, 0.8166], ["N", 0.1033, 0.6418, 0.9537], ["Al", 0.6925, 0.9025, 0.8326], ["O", 0.2591, 0.766, 0.5252], ["O", 0.0403, 0.4168, 0.8197], ["O", 0.2708, 0.3065, 0.5385], ["O", 0.9193, 0.4492, 0.9553], ["O", 0.229, 0.7744, 0.8472], ["O", 0.5193, 0.3213, 0.8641], ["O", 0.2889, 0.8645, 0.9127], ["Al", 0.3969, 0.0509, 0.59], ["N", 0.5317, 0.1189, 0.5863], ["O", 0.8923, 0.2347, 0.5957], ["O", 0.0279, 0.3935, 0.527], ["O", 0.2341, 0.8443, 0.7502], ["O", 0.786, 0.0267, 0.8194], ["Zr", 0.1222, 0.8409, 0.8976], ["O", 0.8001, 0.0097, 0.9525], ["O", 0.4995, 0.2635, 0.6663], ["O", 0.4385, 0.6067, 0.8062], ["O", 0.9672, 0.5553, 0.6034], ["Al", 0.9004, 0.7194, 0.8503], ["O", 0.7122, 0.0398, 0.6765], ["O", 0.1291, 0.1643, 0.4908], ["O", 0.0263, 0.711, 0.7457], ["O", 0.3257, 0.0701, 0.9502], ["O", 0.8243, 0.8362, 0.8389], ["O", 0.5032, 0.1053, 0.8907], ["O", 0.8694, 0.5122, 0.7312], ["O", 0.3925, 0.9111, 0.5809], ["O", 0.3127, 0.2161, 0.7047], ["Zr", 0.7669, 0.9148, 0.5373], ["Al", 0.7957, 0.0034, 0.7179], ["O", 0.4878, 0.7493, 0.5566], ["N", 0.085, 0.0022, 0.8835], ["O", 0.9402, 0.2724, 0.7317], ["O", 0.7291, 0.4742, 0.8477], ["O", 0.8569, 0.3326, 0.8838], ["O", 0.5806, 0.1436, 0.4868], ["Al", 0.9093, 0.629, 0.7584], ["O", 0.5787, 0.7165, 0.6278], ["O", 0.5604, 0.697, 0.9482], ["O", 0.6031, 0.9498, 0.5217], ["Al", 0.9444, 0.7949, 0.7089], ["O", 0.5658, 0.1107, 0.735], ["Al", 0.5513, 0.2479, 0.6157], ["O", 0.9537, 0.2166, 0.95], ["Al", 0.3081, 0.5419, 0.8123], ["Al", 0.5287, 0.5593, 0.9397], ["Zr", 0.0612, 0.6679, 0.6468], ["O", 0.0113, 0.8715, 0.9457], ["Al", 0.6029, 0.6722, 0.5433], ["O", 0.3755, 0.772, 0.644], ["Al", 0.391, 0.163, 0.9183], ["O", 0.624, 0.7801, 0.8084], ["O", 0.8603, 0.3119, 0.8013], ["Zr", 0.6813, 0.0437, 0.6163], ["N", 0.5209, 0.9193, 0.9469], ["O", 0.5013, 0.8182, 0.7295], ["Al", 0.3594, 0.3168, 0.6683], ["O", 0.4024, 0.5557, 0.6141], ["N", 0.6271, 0.574, 0.5004], ["O", 0.3316, 0.4456, 0.6915], ["O", 0.9891, 0.0511, 0.6342], ["O", 0.3882, 0.9724, 0.6952], ["O", 0.9009, 0.7186, 0.6638]]}, "structure_after_r2scan": {"lattice_angstrom": [[12.219, 0.0, 0.0], [0.0, 12.219, 0.0], [0.0, 0.0, 32.607]], "sites_fractional": [["In", 0.9889, 0.039, 0.4761], ["In", 0.2949, 0.1689, 0.4928], ["In", 0.0598, 0.4748, 0.4683], ["In", 0.2635, 0.7858, 0.4593], ["In", 0.5258, 0.9669, 0.46], ["In", 0.7052, 0.225, 0.4599], ["In", 0.4953, 0.5057, 0.4635], ["In", 0.7808, 0.6257, 0.4904], ["As", 0.1673, 0.3435, 0.4226], ["As", 0.3857, 0.1061, 0.4237], ["As", 0.1081, 0.8949, 0.4256], ["As", 0.3679, 0.6299, 0.4197], ["As", 0.6133, 0.3773, 0.4165], ["As", 0.8646, 0.1292, 0.419], ["As", 0.6599, 0.8403, 0.4222], ["As", 0.9031, 0.5951, 0.4273], ["In", 0.0047, 0.2571, 0.3769], ["In", 0.2458, 0.0001, 0.3757], ["In", 0.0009, 0.7529, 0.3777], ["In", 0.2449, 0.4955, 0.3742], ["In", 0.4916, 0.2436, 0.3739], ["In", 0.7443, 0.9918, 0.3748], ["In", 0.5077, 0.7557, 0.3753], ["In", 0.754, 0.4997, 0.3752], ["As", 0.125, 0.125, 0.3279], ["As", 0.375, 0.375, 0.3279], ["As", 0.125, 0.625, 0.3279], ["As", 0.375, 0.875, 0.3279], ["As", 0.625, 0.125, 0.3279], ["As", 0.875, 0.375, 0.3279], ["As", 0.625, 0.625, 0.3279], ["As", 0.875, 0.875, 0.3279], ["In", 0.0, 0.0, 0.281], ["In", 0.25, 0.25, 0.281], ["In", 0.0, 0.5, 0.281], ["In", 0.25, 0.75, 0.281], ["In", 0.5, 0.0, 0.281], ["In", 0.75, 0.25, 0.281], ["In", 0.5, 0.5, 0.281], ["In", 0.75, 0.75, 0.281], ["As", 0.125, 0.375, 0.2342], ["As", 0.375, 0.125, 0.2342], ["As", 0.125, 0.875, 0.2342], ["As", 0.375, 0.625, 0.2342], ["As", 0.625, 0.375, 0.2342], ["As", 0.875, 0.125, 0.2342], ["As", 0.625, 0.875, 0.2342], ["As", 0.875, 0.625, 0.2342], ["In", 0.0, 0.25, 0.1874], ["In", 0.25, 0.0, 0.1874], ["In", 0.0, 0.75, 0.1874], ["In", 0.25, 0.5, 0.1874], ["In", 0.5, 0.25, 0.1874], ["In", 0.75, 0.0, 0.1874], ["In", 0.5, 0.75, 0.1874], ["In", 0.75, 0.5, 0.1874], ["As", 0.125, 0.125, 0.1405], ["As", 0.375, 0.375, 0.1405], ["As", 0.125, 0.625, 0.1405], ["As", 0.375, 0.875, 0.1405], ["As", 0.625, 0.125, 0.1405], ["As", 0.875, 0.375, 0.1405], ["As", 0.625, 0.625, 0.1405], ["As", 0.875, 0.875, 0.1405], ["In", 0.9979, 0.9978, 0.0956], ["In", 0.244, 0.2618, 0.0927], ["In", 0.9998, 0.5004, 0.0884], ["In", 0.2534, 0.7468, 0.0931], ["In", 0.4963, 0.0032, 0.0946], ["In", 0.7429, 0.2579, 0.0958], ["In", 0.4969, 0.5015, 0.0906], ["In", 0.7551, 0.7459, 0.0938], ["As", 0.1383, 0.3867, 0.0368], ["As", 0.371, 0.1323, 0.0493], ["As", 0.1175, 0.8682, 0.0509], ["As", 0.378, 0.6331, 0.0415], ["As", 0.6274, 0.374, 0.0431], ["As", 0.8801, 0.1378, 0.0531], ["As", 0.6324, 0.8814, 0.0506], ["As", 0.8732, 0.6333, 0.0402], ["In", 0.0296, 0.2201, 0.0046], ["In", 0.2341, 0.009, 0.0081], ["In", 0.0277, 0.7435, 0.9944], ["In", 0.2424, 0.554, 0.983], ["In", 0.5082, 0.2331, 0.9996], ["In", 0.7446, 0.0274, 0.0098], ["In", 0.4919, 0.7922, 0.001], ["In", 0.7668, 0.4847, 0.9943], ["O", 0.6968, 0.3058, 0.7205], ["O", 0.3804, 0.4976, 0.9481], ["Zr", 0.1275, 0.7482, 0.795], ["O", 0.3917, 0.8791, 0.486], ["O", 0.5595, 0.485, 0.6754], ["O", 0.6081, 0.5454, 0.5799], ["Al", 0.5306, 0.1764, 0.8413], ["O", 0.1977, 0.5963, 0.7831], ["O", 0.8439, 0.5352, 0.5434], ["O", 0.8924, 0.9204, 0.5052], ["Zr", 0.2107, 0.5153, 0.7237], ["Al", 0.8191, 0.5143, 0.5991], ["Al", 0.8238, 0.1845, 0.5474], ["O", 0.6892, 0.2003, 0.8921], ["Zr", 0.3831, 0.3847, 0.8943], ["O", 0.9374, 0.1676, 0.5176], ["O", 0.5154, 0.4905, 0.8897], ["Zr", 0.3681, 0.4078, 0.5637], ["O", 0.4658, 0.7521, 0.8723], ["Al", 0.6648, 0.0549, 0.7792], ["Zr", 0.7401, 0.7438, 0.64], ["Al", 0.3824, 0.8209, 0.5349], ["Zr", 0.634, 0.4103, 0.5417], ["N", 0.4812, 0.3265, 0.7464], ["Al", 0.3432, 0.834, 0.8593], ["Al", 0.3001, 0.6372, 0.6323], ["Zr", 0.4024, 0.9871, 0.7946], ["Al", 0.7922, 0.2886, 0.6243], ["Al", 0.995, 0.5383, 0.9315], ["Al", 0.4776, 0.8051, 0.6113], ["Zr", 0.5599, 0.9402, 0.6997], ["O", 0.4366, 0.2661, 0.9426], ["Zr", 0.6633, 0.737, 0.7452], ["O", 0.6168, 0.1115, 0.9769], ["N", 0.6851, 0.8054, 0.6886], ["O", 0.6525, 0.1788, 0.8111], ["O", 0.0867, 0.0657, 0.9813], ["Zr", 0.4719, 0.4906, 0.7365], ["O", 0.0317, 0.1137, 0.8105], ["Zr", 0.8989, 0.4569, 0.8523], ["Al", 0.0387, 0.9548, 0.6731], ["O", 0.7838, 0.1023, 0.7477], ["O", 0.1817, 0.648, 0.5993], ["O", 0.5275, 0.348, 0.5866], ["Al", 0.1591, 0.9669, 0.752], ["O", 0.3174, 0.4339, 0.77], ["O", 0.8281, 0.7222, 0.7428], ["Al", 0.5647, 0.2339, 0.7163], ["Al", 0.5397, 0.5581, 0.6283], ["Al", 0.986, 0.5036, 0.5506], ["Zr", 0.1892, 0.1092, 0.8461], ["Zr", 0.9553, 0.9469, 0.8331], ["O", 0.5413, 0.9242, 0.6365], ["O", 0.4764, 0.3977, 0.5148], ["N", 0.269, 0.4502, 0.8573], ["O", 0.6346, 0.569, 0.7405], ["O", 0.6398, 0.4611, 0.949], ["O", 0.1023, 0.2384, 0.8777], ["O", 0.3256, 0.9821, 0.8494], ["O", 0.8942, 0.0625, 0.8789], ["Al", 0.8049, 0.2419, 0.7486], ["O", 0.6831, 0.2012, 0.6303], ["Zr", 0.3363, 0.2617, 0.7653], ["O", 0.7521, 0.39, 0.5906], ["Al", 0.151, 0.3605, 0.8512], ["Zr", 0.6439, 0.3741, 0.8921], ["Al", 0.5989, 0.078, 0.536], ["O", 0.9175, 0.9205, 0.7071], ["O", 0.6546, 0.8814, 0.8856], ["Zr", 0.6331, 0.0273, 0.923], ["O", 0.0641, 0.8077, 0.6716], ["Zr", 0.7991, 0.1721, 0.8468], ["Al", 0.4907, 0.7147, 0.82], ["O", 0.2177, 0.6481, 0.6774], ["O", 0.1146, 0.3707, 0.7374], ["O", 0.6891, 0.9224, 0.7504], ["O", 0.3026, 0.0882, 0.6293], ["O", 0.8405, 0.3708, 0.6634], ["O", 0.0737, 0.5901, 0.5219], ["O", 0.9128, 0.5997, 0.8897], ["Al", 0.3685, 0.9205, 0.9457], ["Al", 0.1993, 0.6322, 0.5447], ["Zr", 0.7257, 0.4706, 0.6966], ["N", 0.1495, 0.0157, 0.7008], ["Zr", 0.3406, 0.7764, 0.7094], ["O", 0.3147, 0.0952, 0.5511], ["Al", 0.5567, 0.7954, 0.9111], ["N", 0.7399, 0.0659, 0.557], ["Zr", 0.0312, 0.263, 0.7819], ["O", 0.0402, 0.4279, 0.8987], ["Al", 0.994, 0.2888, 0.9073], ["O", 0.4025, 0.8247, 0.806], ["Al", 0.0133, 0.1626, 0.6173], ["Zr", 0.9718, 0.025, 0.9336], ["O", 0.3337, 0.8681, 0.994], ["O", 0.1079, 0.1874, 0.5772], ["Zr", 0.998, 0.3668, 0.6895], ["O", 0.0557, 0.2646, 0.6514], ["O", 0.2913, 0.5278, 0.5379], ["O", 0.7536, 0.8782, 0.6011], ["O", 0.2446, 0.055, 0.7818], ["O", 0.7214, 0.7334, 0.5379], ["O", 0.3661, 0.62, 0.7261], ["Al", 0.281, 0.0626, 0.6835], ["N", 0.0232, 0.7815, 0.8469], ["O", 0.0697, 0.5173, 0.6822], ["Al", 0.2518, 0.1953, 0.5852], ["O", 0.3148, 0.3024, 0.6159], ["O", 0.1954, 0.262, 0.808], ["Al", 0.0622, 0.2357, 0.528], ["O", 0.0531, 0.9081, 0.7826], ["O", 0.7336, 0.2812, 0.5215], ["O", 0.8972, 0.5939, 0.8114], ["O", 0.4222, 0.1584, 0.8047], ["O", 0.3073, 0.2122, 0.8794], ["O", 0.7477, 0.5656, 0.6426], ["O", 0.5659, 0.9809, 0.8117], ["N", 0.104, 0.6296, 0.9532], ["Al", 0.6897, 0.8829, 0.8322], ["O", 0.2559, 0.752, 0.5243], ["O", 0.0326, 0.3966, 0.8198], ["O", 0.267, 0.2925, 0.539], ["O", 0.9021, 0.4597, 0.9598], ["O", 0.2277, 0.757, 0.8451], ["O", 0.512, 0.3099, 0.8606], ["O", 0.2895, 0.8449, 0.9108], ["Al", 0.3925, 0.0346, 0.5905], ["N", 0.5276, 0.1023, 0.5861], ["O", 0.8884, 0.2167, 0.5958], ["O", 0.0254, 0.3792, 0.5261], ["O", 0.2292, 0.8317, 0.752], ["O", 0.7749, 0.0079, 0.8199], ["Zr", 0.1225, 0.8218, 0.896], ["O", 0.8018, 0.0006, 0.9498], ["O", 0.4941, 0.2461, 0.6664], ["O", 0.4401, 0.5879, 0.8039], ["O", 0.9674, 0.5347, 0.604], ["Al", 0.8996, 0.7009, 0.8497], ["O", 0.7091, 0.0202, 0.676], ["O", 0.1264, 0.1521, 0.49], ["O", 0.0239, 0.6859, 0.7437], ["O", 0.3238, 0.0556, 0.9476], ["O", 0.8221, 0.8168, 0.8381], ["O", 0.5055, 0.0948, 0.8881], ["O", 0.8649, 0.493, 0.7301], ["O", 0.3874, 0.8951, 0.5809], ["O", 0.308, 0.1989, 0.7059], ["Zr", 0.7613, 0.8999, 0.5367], ["Al", 0.7925, 0.9831, 0.7174], ["O", 0.4829, 0.7338, 0.5563], ["N", 0.0901, 0.9823, 0.8796], ["O", 0.9383, 0.2509, 0.7287], ["O", 0.735, 0.4506, 0.854], ["O", 0.8764, 0.303, 0.8778], ["O", 0.5798, 0.1299, 0.4864], ["Al", 0.9056, 0.6076, 0.7583], ["O", 0.5745, 0.7015, 0.6271], ["O", 0.5543, 0.6838, 0.9472], ["O", 0.5983, 0.9358, 0.5214], ["Al", 0.9422, 0.7758, 0.7085], ["O", 0.5636, 0.0937, 0.7345], ["Al", 0.5461, 0.2306, 0.6158], ["O", 0.9614, 0.2017, 0.9467], ["Al", 0.3069, 0.5294, 0.8116], ["Al", 0.5189, 0.5463, 0.9394], ["Zr", 0.0588, 0.6508, 0.6468], ["O", 0.0124, 0.8591, 0.9441], ["Al", 0.5984, 0.6558, 0.5444], ["O", 0.371, 0.759, 0.6454], ["Al", 0.3891, 0.148, 0.9157], ["O", 0.6241, 0.7604, 0.8077], ["O", 0.8561, 0.2744, 0.7984], ["Zr", 0.6752, 0.0269, 0.6162], ["N", 0.5181, 0.9071, 0.9455], ["O", 0.4992, 0.7996, 0.7285], ["Al", 0.3549, 0.2997, 0.6687], ["O", 0.3971, 0.5415, 0.6152], ["N", 0.6247, 0.5578, 0.5014], ["O", 0.3244, 0.427, 0.6916], ["O", 0.9902, 0.0312, 0.6328], ["O", 0.3829, 0.9624, 0.7037], ["O", 0.8985, 0.702, 0.6625]]}, "definitions": "The barrier for holes is the channel's valence edge less the insulator's, and that for electrons is the insulator's conduction edge less the channel's. By our own rule, the glass's valence edge passes over one filled level for every 20 anions, which in oxides usually puts it 0.2 to 0.7 eV under the highest, and with nitrogen can put it further. Its conduction edge passes over up to as many empty levels that are spread over fewer than ten atoms.", "run_times": ["r²SCAN and HSE06 on the channel's crystal in our DFT code (8 atoms): 52 s on 16 vCPUs (AMD EPYC).", "melt, quench and vibrations of the glass with PET-MAD, 6 runs (118 atoms): 1,166 to 4,016 s each on 4 vCPUs (AMD EPYC, Intel Xeon).", "r²SCAN relaxation of the glass in our DFT code, 6 runs (118 atoms): 136 to 766 s each on 16 vCPUs (AMD EPYC, Intel Xeon).", "levels of the glass in our DFT code, once with HSE06 and twice with dielectric-dependent PBE0, 6 runs (118 atoms): 195 to 764 s each on 16 vCPUs (AMD EPYC, Intel Xeon).", "melt and quench of the insulator on the channel with PET-MAD, 10 runs (270 atoms): 1,027 to 1,771 s each on 16 vCPUs (AMD EPYC).", "r²SCAN relaxation of the stack in our DFT code, 10 runs (270 atoms): 375 to 849 s each on 16 vCPUs (AMD EPYC, Intel Xeon)."]}